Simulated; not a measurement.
{"formula": "BaLa2Ag", "space_group": "P4mm", "property": "a calculation that gave no result", "of": {"calculation": "a calculation of field gradients", "settings": {"element": "La", "spin_orbit": false}}, "method": {"name": "a calculation of field gradients, for the crystal as relaxed in r²SCAN", "program": "dft"}, "notes": ["The remaining notes are on the crystal's structure and ground state.", "r²SCAN can give a metal moments that are too large, or that the real one lacks, and can choose the wrong order."], "caution": "The crystal's structure or ground state is in some doubt; see the notes after the results.", "structure": {"cell": {"a": 3.92, "c": 9.839}, "sites": [["Ba", "1a", 0, 0, 0], ["La", "1a", 0, 0, 0.3965], ["La", "1b", 0.5, 0.5, 0.6468], ["Ag", "1b", 0.5, 0.5, 0.2304]], "relaxed_in": "r²SCAN", "starting_structure": "a calculated one from the Alexandria database"}, "ground_state": {"method": "r²SCAN", "program": "dft", "energy_above_hull_meV_per_atom": 52, "magnetic_order": "ferromagnetic", "kind_of_order_is_decided_in_this_method": false}, "notes_on_the_results": {"notes": ["The electrons settled in another state when they were calculated again.", "The remaining notes are on the crystal's structure and ground state.", "The magnetic order is undecided, since the lowest states are too close to rank with confidence."]}, "run_times": {"this_calculation": ["r²SCAN single point with electric field gradients, 2 runs (4 atoms, 6,400 k-points, spin-polarised): 4.0 to 4.3 min each on 16 vCPUs (AMD EPYC)."]}}